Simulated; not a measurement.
{"formula": "Ba2RhNbO6", "space_group": "Fm-3m", "property": "lattice thermal conductivity", "of": {"temperature_K": 600}, "method": {"name": "the phonons' Boltzmann equation with three-phonon, four-phonon and isotope scattering, and wave-like tunnelling between branches, on forces from r²SCAN", "program": "The DFT code, phono3py 4.13 and FourPhonon 1.3, with our own scripts for the force constants", "known_error": "In our test of r²SCAN near 300 K on 44 crystals that are bonded in three dimensions, it lay typically 13% above single crystals' measured values and 50% above polycrystals', and one in ten was off by a factor of 2."}, "notes": ["The crystal is taken as perfectly ordered, and any mixing of its elements on one kind of site, as in a solid solution, would usually lower the conductivity, and greatly if their masses differ widely.", "The conductivity is a mean over directions, for the perfect lattice as it is at 0 K, whether or not that survives to this temperature.", "The force constants were fitted to the forces in 52 randomly displaced supercells, with Born charges found by perturbation theory with r²SCAN.", "The strongest bonds set the cubic forces' share, which says little of a loosely held atom.", "The carriers' medians are weighted by the heat that each mode carries, and that of the free path needn't be the product of the other two. These medians follow whichever modes still carry the heat, so more scattering can raise them.", "Branches are counted from the lowest at each wavevector.", "The phonons' mesh has 729 wavevectors, and a listed mode's share of the heat is that of all its equivalent wavevectors together. The modes nearest Γ also stand for the longer waves that the mesh misses, so their shares, and those of the lowest frequencies, depend on the mesh.", "Tunnelling between branches is in the conductivity, and is left out of the shares of the heat and of the medians.", "Wavevectors q are in the reciprocal axes of the conventional cell.", "The remaining notes are on the crystal's structure and ground state.", "In our tests on compounds of Rh, Ir, Pd, Pt or Au with oxygen or a halogen, the gap in r²SCAN was typically 30 to 50% narrower than HSE06's, which may itself be too wide."], "caution": "The crystal's structure or ground state is in some doubt; see the notes after the results.", "structure": {"cell": {"a": 8.098}, "sites": [["Ba", "8c", 0.25, 0.25, 0.25], ["Rh", "4a", 0, 0, 0], ["Nb", "4b", 0.5, 0.5, 0.5], ["O", "24e", 0.254, 0, 0]], "relaxed_in": "r²SCAN", "starting_structure": "a calculated one from the Alexandria database"}, "values": {"conductivity_W_per_m_K": 4.9, "isotopically_pure_conductivity_W_per_m_K": 5.0, "conductivity_in_100_nm_grains_W_per_m_K": 3.8, "frequency_below_which_heat_is_carried_in_100_nm_grains_cm-1": {"50%": 112, "90%": 331}, "percent_of_heat_by_the_lowest_three_branches_in_100_nm_grains": 48, "lattice_thermal_diffusivity_mm2_per_s": 1.7, "isochoric_heat_capacity_MJ_per_m3_K": 2.93, "heat_carriers": {"median_free_path_nm": 14, "median_speed_km_per_s": 3.1, "median_lifetime_ps": 4.6, "percent_of_heat_capacity_that_carries_half_the_heat": 0.93}, "frequency_below_which_heat_is_carried_cm-1": {"50%": 80, "90%": 297}, "percent_of_heat_by_frequency_cm-1": {"0 to 50": 29, "50 to 100": 30, "100 to 150": 7, "150 to 200": 13, "200 to 250": 7, "250 to 300": 4, "300 to 350": 3, "350 to 400": 2, "400 to 450": 1, "over 450": 4}, "percent_of_heat_by_branch": {"1": 19, "2": 18, "3": 23, "4": 2, "5": 1, "6": 3, "7 to 30": 34}, "modes_that_carry_the_most_heat": [{"branch": 3, "at": "q = (1/9, 1/9, 1/9)", "equivalent_wavevectors": 8, "frequency_cm-1": 50, "speed_km_per_s": 6.1, "lifetime_ps": 19, "percent_of_heat": 9.8}, {"branch": 1, "at": "q = (1/9, 1/9, 1/9)", "equivalent_wavevectors": 8, "frequency_cm-1": 30, "speed_km_per_s": 3.6, "lifetime_ps": 26, "percent_of_heat": 4.7}, {"branch": 2, "at": "q = (1/9, 1/9, 1/9)", "equivalent_wavevectors": 8, "frequency_cm-1": 30, "speed_km_per_s": 3.6, "lifetime_ps": 26, "percent_of_heat": 4.7}, {"branch": 3, "at": "q = (2/9, 0, 0)", "equivalent_wavevectors": 6, "frequency_cm-1": 60, "speed_km_per_s": 6.2, "lifetime_ps": 12, "percent_of_heat": 4.5}, {"branch": 3, "at": "q = (1/3, 1/9, 1/9)", "equivalent_wavevectors": 24, "frequency_cm-1": 93, "speed_km_per_s": 5.0, "lifetime_ps": 4.7, "percent_of_heat": 3.5}, {"branch": 1, "at": "q = (2/9, 0, 0)", "equivalent_wavevectors": 6, "frequency_cm-1": 32, "speed_km_per_s": 3.4, "lifetime_ps": 31, "percent_of_heat": 3.5}, {"branch": 2, "at": "q = (2/9, 0, 0)", "equivalent_wavevectors": 6, "frequency_cm-1": 32, "speed_km_per_s": 3.4, "lifetime_ps": 31, "percent_of_heat": 3.5}, {"branch": 3, "at": "q = (2/9, 2/9, 0)", "equivalent_wavevectors": 12, "frequency_cm-1": 80, "speed_km_per_s": 5.5, "lifetime_ps": 6.7, "percent_of_heat": 3.3}], "heat_capacity_weighted_anharmonic_linewidth_percent_of_frequency": 3.7, "cubic_forces_at_classical_thermal_displacements_percent_of_harmonic": 20, "four_phonon_percent_of_heat_carrying_phonons_scattering": 8, "tunnelling_percent_of_conductivity": 10}, "ground_state": {"method": "r²SCAN", "program": "dft", "energy_above_hull_meV_per_atom": 12, "magnetic_order": "none"}, "notes_on_the_results": {"notes": ["The conductivity would be 8% higher without four-phonon scattering, and 1% lower in the relaxation-time approximation.", "Our own correction for the longest sound waves, which phono3py's mesh samples poorly, gives 13% of the conductivity.", "The grains' walls are taken to scatter every phonon. The conductivity in grains includes 0.48 W/(m K) of tunnelling, which was calculated again with the walls' scattering added to the modes' widths.", "Tunnelling isn't calculated again for the mean values without four-phonon scattering and with one isotope of each element, but is held at 0.48 W/(m K).", "By the fitted force constants, the lowest optical mode at Γ is 125 cm⁻¹, with 100% of its kinetic energy on Ba; and the lowest mode of the waves that double the cell, at L, is 91 cm⁻¹, moving the atoms mostly across the wavevector, with 84% of its kinetic energy on Ba and 13% on Nb. A mode can be low because its atoms are heavy, so these shares needn't show which atom is held most loosely.", "A separate calculation of its harmonic spectrum, by frozen waves, found no imaginary mode at its own wavevectors.", "The remaining notes are on the crystal's structure and ground state.", "The crystal lies 12 meV per atom above another structure of this formula, one built by analogy with a form of Ba₂CrNbO₆, in space group P6_3/mmc."]}, "run_times": {"this_property": ["Drawing of randomly displaced supercells: 2 s on 4 vCPUs (Intel Xeon).", "r²SCAN single point, 24 runs: from 9 s (50 atoms, 9 k-points) to 18 s (50 atoms, 16 k-points) on 16 vCPUs (AMD EPYC), summing to 4.7 min.", "r²SCAN single point, 32 runs: from 15 s (30 atoms, 12 k-points) to 31 s (50 atoms, 2×2×2 k-mesh) on 4 vCPUs (AMD EPYC), summing to 12 min.", "r²SCAN DFPT permittivity and Born charges with their ground state (10 atoms, 6×6×6 k-mesh, further k-points of its own for the field's response): 12 s on 16 vCPUs (AMD EPYC).", "phono3py and FourPhonon, phonon Boltzmann transport with three-phonon scattering and randomly sampled four-phonon processes, after a fit of force constants to given forces (10 atoms, 729 three-phonon q-points): 45 s on 16 vCPUs (Intel Xeon).", "Together these used 2.3 vCPU-hours."]}}